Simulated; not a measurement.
{"material": "amorphous SiO₂/largely crystalline HfO₂ with an oxide layer of 50% B and 50% Mg", "family": "dipole layers between amorphous silica and largely crystalline hafnia", "design": {"dopant": "Mg", "codopant": "B", "share": 50}, "added_cations_1e14_per_cm2": {"B": 3.63, "Mg": 3.63}, "method": "Learned potentials made this structure. NEP89 quenched the two films, and PET-MAD relaxed them, and then, with every mass set to 25 u, melted the middle of the stack at 5000 K, held it at 3200 K for 4.5 ps, cooled it to 1400 K in 9 ps and then to 100 K, and relaxed it. r²SCAN at 500 eV (PAW, Γ point, dipole correction) then relaxed it for up to 12 steps, towards 0.12 eV/Å. Atoms tagged 0 stayed where the potentials put them, and those tagged 2 moved as one body. The undoped stacks' and crystalline oxides' values were calculated beforehand in the DFT code, with the same PAW files. A threshold shift is the vacuum step of a blank, which is the same stack with a layer of HfO₂, less this stack's.", "check_against_measurements": "This method missed its check: for six elements, differences between mean shifts were 0.32 V off, where 0.25 was allowed and predicting no change gives 0.44. That supports a large change's direction, and not its size. The other quantities are unchecked.", "limits": "There is no silicon channel, gate metal or fixed charge, and the layer was put at the interface by hand. The potentials have no explicit long-range electrostatics. PET-MAD's energies favour large dipoles more than r²SCAN's do, so it probably exaggerates differences between layers. The slab's free faces can set its gap. The melt's height is fixed by an assumed volume for each oxide, which the added thickness mostly repeats.", "note": "This is one small glass. Its step scatters from glass to glass by 0.6 to 1.2 V, depending on the layer, so only the mean of many is a prediction. A state's shares are as the DFT code divides it among the atoms, and another division would give other shares.", "zero_of_the_shifts": "The blank only adds HfO₂ to HfO₂, which should shift nothing, yet its vacuum step lies 0.26 ± 0.05 V from that of the stack with no layer, for an unknown cause. So the zero of these shifts is unsure by about that much, and those from the blank were mostly more negative than the measured ones. This layer's mean shift is negative from the blank and positive from the stack with no layer, so the calculation doesn't show which way it moves a threshold.", "threshold_shift_of_all_cells_V": {"mean": -0.23, "standard_error": 0.079, "cells": 127, "mean_from_the_stack_with_no_layer": 0.039}, "r2SCAN": {"vacuum_step_hafnia_less_silica_eV": -3.345, "slab_gap_eV": 2.28, "highest_filled_state_shares": {"Si": 0.02, "O": 0.95, "Hf": 0.0, "Mg": 0.02, "B": 0.01}, "lowest_empty_state_shares": {"Si": 0.0, "O": 0.44, "Hf": 0.55, "Mg": 0.0, "B": 0.0}, "threshold_shift_V": 1.805, "largest_force_left_eV_per_angstrom": 0.107, "dopants": {"B": {"effective_coordination_number": 2.96, "oxygen_bond_angstrom": 1.374, "share_of_its_oxygens_on_Si": 0.25, "share_of_its_oxygens_on_Hf": 0.58}, "Mg": {"effective_coordination_number": 3.71, "oxygen_bond_angstrom": 1.998, "share_of_its_oxygens_on_Si": 0.56, "share_of_its_oxygens_on_Hf": 0.5}}, "Si_O_Si_bridges": 41, "oxygens_on_one_Si": 14, "O_O_bonds": 0}, "structure_from_the_learned_potentials": {"cell_angstrom": [10.5, 10.5, 29.0], "elements": "Si O Si O O O O Si Si Si O Si Si O O O O O Si O O O Si Si O O Si O O Si Si O Si O O O O O Si O O Si O O O O O Si Si O O O O Si Si O O O O O O Si Si O O O O Si O Si O O O Hf Hf O Hf Hf O Hf Hf O O O O O O O O O Hf Hf Hf O O O O O O O Hf Hf Hf Hf O O O O Hf O O O Hf O O Hf O O O O O Hf O O O O O Hf O O O O Hf O Hf Hf Hf Hf O O O O O Hf O Mg B O O O Mg O O O O B B O B Mg O Mg", "tags": "111110010000110110011101010101100001001110000101001011000001110010111011222111211211211111222111121211121212111112122212112122121112111112111221111111111111111111", "positions_angstrom": [[6.426, 6.883, 9.946], [10.286, 7.67, 11.176], [2.06, 4.295, 10.85], [1.004, 1.37, 14.444], [7.385, 0.354, 10.393], [4.228, 0.771, 6.291], [3.615, 0.023, 8.646], [10.326, 6.264, 10.479], [8.544, 1.323, 6.407], [1.654, 8.799, 6.912], [7.317, 7.693, 6.389], [6.32, 3.353, 6.444], [7.844, 3.03, 14.153], [7.178, 3.188, 10.286], [10.498, 6.438, 8.833], [6.516, 5.92, 11.282], [0.868, 5.274, 11.289], [3.289, 8.769, 6.742], [4.272, 9.977, 7.261], [6.955, 8.324, 10.501], [10.013, 2.022, 11.576], [7.891, 4.088, 12.92], [1.027, 1.058, 6.123], [5.829, 3.19, 9.486], [3.034, 5.487, 8.308], [4.575, 2.566, 10.379], [7.544, 6.204, 7.031], [8.946, 5.412, 10.774], [8.376, 9.32, 8.272], [1.462, 0.024, 13.667], [6.782, 9.649, 11.399], [3.107, 3.1, 7.418], [0.102, 6.146, 7.253], [7.594, 2.522, 5.859], [7.888, 10.376, 5.992], [7.697, 9.538, 12.773], [9.104, 5.886, 6.724], [1.35, 9.315, 8.453], [10.182, 1.531, 15.357], [9.838, 10.399, 10.062], [2.649, 3.097, 11.761], [2.081, 4.222, 7.953], [1.308, 1.248, 7.728], [0.946, 4.78, 6.945], [2.177, 1.953, 5.345], [9.427, 0.046, 15.23], [8.712, 1.345, 8.052], [4.382, 10.018, 13.254], [7.343, 9.203, 6.992], [6.665, 4.953, 6.451], [5.264, 9.963, 11.876], [1.139, 9.95, 5.864], [1.341, 9.236, 14.719], [4.106, 5.677, 9.467], [8.544, 0.18, 9.176], [5.803, 9.532, 7.383], [6.145, 2.661, 7.922], [0.892, 7.412, 6.603], [7.179, 6.339, 8.61], [6.71, 3.24, 15.304], [1.559, 3.714, 9.396], [0.259, 0.727, 11.104], [2.012, 0.276, 8.84], [4.918, 3.121, 5.607], [3.346, 5.317, 10.826], [10.025, 1.533, 5.763], [1.701, 0.756, 10.344], [7.893, 5.433, 11.967], [5.305, 4.68, 9.141], [3.613, 2.255, 6.117], [4.851, 7.112, 9.583], [3.942, 8.526, 13.717], [2.099, 9.661, 21.806], [9.105, 7.989, 22.937], [0.366, 5.553, 21.328], [9.205, 7.376, 17.401], [9.071, 2.661, 20.736], [7.334, 2.896, 17.362], [9.114, 4.563, 21.834], [7.72, 5.892, 17.352], [5.661, 7.857, 19.233], [7.355, 6.744, 23.065], [9.241, 2.809, 14.98], [7.302, 1.039, 20.544], [5.603, 1.597, 22.511], [3.657, 8.726, 19.35], [7.55, 8.905, 19.541], [7.358, 3.649, 20.307], [0.237, 6.358, 19.433], [4.104, 6.268, 19.311], [3.846, 0.262, 22.344], [7.347, 0.261, 22.355], [5.602, 7.998, 22.93], [5.916, 1.962, 18.641], [3.711, 3.962, 16.031], [9.396, 9.897, 17.857], [1.766, 2.391, 18.714], [3.857, 9.184, 23.647], [5.665, 9.791, 18.254], [9.105, 1.593, 22.527], [0.529, 0.574, 18.524], [3.883, 0.044, 18.672], [10.231, 8.733, 16.218], [3.865, 5.556, 21.327], [3.791, 1.083, 20.421], [2.104, 1.597, 22.509], [7.364, 6.33, 19.384], [2.094, 7.09, 21.13], [2.844, 7.833, 15.22], [3.895, 3.655, 20.159], [0.686, 8.958, 19.336], [5.26, 0.352, 14.364], [2.098, 2.739, 20.714], [5.616, 4.57, 21.824], [0.122, 1.822, 16.891], [0.344, 0.259, 22.354], [5.596, 7.09, 21.124], [3.855, 6.742, 23.068], [4.787, 2.861, 12.775], [0.351, 9.179, 23.655], [4.327, 8.363, 16.387], [7.48, 0.215, 18.588], [7.344, 9.182, 23.655], [6.198, 4.505, 17.623], [2.114, 4.567, 21.825], [0.356, 6.738, 23.074], [8.813, 1.895, 18.776], [7.37, 5.554, 21.326], [0.289, 3.72, 20.199], [8.979, 4.272, 17.57], [7.296, 0.933, 16.604], [5.604, 9.662, 21.795], [7.209, 10.484, 14.703], [1.467, 7.826, 16.911], [0.64, 3.889, 17.774], [9.407, 8.029, 19.319], [5.65, 2.646, 20.669], [2.101, 7.993, 22.935], [7.595, 1.61, 13.423], [7.94, 6.011, 15.351], [0.344, 1.147, 20.504], [9.108, 7.086, 21.129], [9.099, 9.657, 21.809], [2.07, 7.225, 18.914], [2.714, 5.901, 15.069], [9.467, 8.514, 12.598], [5.688, 8.193, 16.355], [2.117, 5.209, 18.237], [0.429, 10.188, 12.446], [9.404, 7.815, 14.65], [4.781, 2.989, 14.64], [2.946, 0.283, 13.111], [2.223, 0.002, 17.674], [8.319, 6.622, 13.05], [6.61, 8.772, 15.568], [8.513, 6.755, 14.405], [4.053, 2.84, 11.662], [6.123, 7.271, 17.316], [2.571, 4.664, 15.669], [8.102, 2.185, 11.517], [1.315, 4.179, 15.966], [4.128, 4.635, 18.0]]}, "structure_after_r2SCAN": {"cell_angstrom": [10.5, 10.5, 29.0], "elements": "Si O Si O O O O Si Si Si O Si Si O O O O O Si O O O Si Si O O Si O O Si Si O Si O O O O O Si O O Si O O O O O Si Si O O O O Si Si O O O O O O Si Si O O O O Si O Si O O O Hf Hf O Hf Hf O Hf Hf O O O O O O O O O Hf Hf Hf O O O O O O O Hf Hf Hf Hf O O O O Hf O O O Hf O O Hf O O O O O Hf O O O O O Hf O O O O Hf O Hf Hf Hf Hf O O O O O Hf O Mg B O O O Mg O O O O B B O B Mg O Mg", "tags": "111110010000110110011101010101100001001110000101001011000001110010111011222111211211211111222111121211121212111112122212112122121112111112111221111111111111111111", "positions_angstrom": [[6.404, 6.918, 9.904], [10.494, 7.672, 11.167], [2.066, 4.284, 10.851], [1.168, 1.487, 14.264], [7.371, 0.43, 10.322], [4.228, 0.771, 6.291], [3.615, 0.023, 8.646], [10.394, 6.273, 10.462], [8.544, 1.323, 6.407], [1.654, 8.799, 6.912], [7.317, 7.693, 6.389], [6.32, 3.353, 6.444], [7.988, 3.127, 14.019], [7.152, 3.307, 10.282], [10.498, 6.438, 8.833], [6.492, 5.978, 11.256], [0.842, 5.214, 11.307], [3.289, 8.769, 6.742], [4.272, 9.977, 7.261], [6.979, 8.357, 10.443], [10.045, 2.102, 11.515], [7.998, 4.198, 12.828], [1.027, 1.058, 6.123], [5.822, 3.232, 9.449], [3.034, 5.487, 8.308], [4.563, 2.571, 10.3], [7.544, 6.204, 7.031], [8.954, 5.519, 10.688], [8.376, 9.32, 8.272], [1.597, 0.115, 13.521], [6.824, 9.7, 11.296], [3.107, 3.1, 7.418], [0.102, 6.146, 7.253], [7.594, 2.522, 5.859], [7.888, 10.376, 5.992], [7.778, 9.627, 12.646], [9.104, 5.886, 6.724], [1.35, 9.315, 8.453], [10.351, 1.623, 15.176], [9.806, 10.391, 10.114], [2.694, 3.097, 11.752], [2.081, 4.222, 7.953], [1.308, 1.248, 7.728], [0.946, 4.78, 6.945], [2.177, 1.953, 5.345], [9.606, 0.136, 15.047], [8.712, 1.345, 8.052], [4.496, 10.12, 13.128], [7.343, 9.203, 6.992], [6.665, 4.953, 6.451], [5.329, 10.075, 11.745], [1.139, 9.95, 5.864], [1.536, 9.337, 14.58], [4.091, 5.708, 9.464], [8.544, 0.18, 9.176], [5.803, 9.532, 7.383], [6.145, 2.661, 7.922], [0.892, 7.412, 6.603], [7.179, 6.339, 8.61], [6.862, 3.347, 15.171], [1.573, 3.711, 9.399], [0.268, 0.794, 11.055], [2.012, 0.276, 8.84], [4.918, 3.121, 5.607], [3.328, 5.341, 10.823], [10.025, 1.533, 5.763], [1.704, 0.802, 10.321], [7.905, 5.525, 11.866], [5.293, 4.723, 9.129], [3.613, 2.255, 6.117], [4.828, 7.153, 9.571], [4.105, 8.61, 13.565], [2.371, 9.779, 21.558], [9.377, 8.108, 22.689], [0.638, 5.671, 21.08], [9.431, 7.486, 17.189], [9.343, 2.772, 20.487], [7.573, 2.992, 17.158], [9.386, 4.681, 21.586], [7.984, 5.981, 17.157], [5.918, 7.983, 18.991], [7.628, 6.862, 22.816], [9.38, 2.892, 14.854], [7.555, 1.146, 20.308], [5.875, 1.715, 22.263], [3.93, 8.88, 19.117], [7.809, 9.013, 19.335], [7.627, 3.754, 20.077], [0.5, 6.486, 19.195], [4.366, 6.395, 19.078], [4.118, 0.38, 22.096], [7.619, 0.379, 22.107], [5.874, 8.116, 22.682], [6.139, 2.032, 18.425], [3.926, 4.029, 15.899], [9.66, 9.994, 17.661], [2.04, 2.49, 18.481], [4.13, 9.302, 23.399], [5.945, 9.874, 17.994], [9.378, 1.711, 22.279], [0.833, 0.661, 18.289], [4.19, 0.189, 18.407], [10.425, 8.83, 15.973], [4.138, 5.674, 21.079], [4.062, 1.196, 20.18], [2.376, 1.715, 22.261], [7.649, 6.448, 19.172], [2.366, 7.209, 20.882], [3.03, 7.876, 15.021], [4.167, 3.771, 19.915], [0.967, 9.082, 19.127], [5.384, 0.424, 14.256], [2.376, 2.851, 20.462], [5.888, 4.688, 21.576], [0.346, 1.903, 16.695], [0.617, 0.377, 22.106], [5.868, 7.208, 20.876], [4.127, 6.86, 22.819], [4.88, 2.876, 12.67], [0.623, 9.297, 23.407], [4.519, 8.341, 16.214], [7.751, 0.306, 18.363], [7.617, 9.3, 23.407], [6.456, 4.595, 17.474], [2.387, 4.685, 21.577], [0.628, 6.857, 22.826], [9.052, 2.0, 18.559], [7.642, 5.672, 21.078], [0.56, 3.835, 19.956], [9.236, 4.365, 17.371], [7.517, 1.02, 16.408], [5.876, 9.78, 21.547], [7.343, 10.564, 14.523], [1.671, 7.91, 16.711], [0.884, 3.991, 17.558], [9.676, 8.156, 19.085], [5.917, 2.755, 20.428], [2.374, 8.111, 22.687], [7.707, 1.71, 13.306], [8.177, 6.074, 15.179], [0.617, 1.258, 20.261], [9.38, 7.204, 20.881], [9.371, 9.775, 21.561], [2.338, 7.357, 18.659], [2.969, 5.948, 14.864], [9.562, 8.643, 12.411], [5.885, 8.22, 16.135], [2.37, 5.318, 18.03], [0.489, 10.261, 12.384], [9.567, 7.916, 14.438], [4.958, 3.103, 14.493], [3.067, 0.361, 12.953], [2.523, 0.116, 17.427], [8.336, 6.762, 12.895], [6.776, 8.814, 15.333], [8.657, 6.863, 14.214], [4.091, 2.846, 11.593], [6.375, 7.339, 17.108], [2.802, 4.731, 15.482], [8.145, 2.256, 11.389], [1.538, 4.261, 15.754], [4.389, 4.757, 17.783]]}, "run_times": ["melt and quench of 2 cells with the learned potential PET-MAD, 64 runs (162 atoms): 2,674 to 4,575 s each on 4 vCPUs (AMD EPYC, Intel Xeon).", "r²SCAN relaxation, 128 runs (162 atoms): 99 to 1,332 s each on 16 vCPUs (AMD EPYC, Intel Xeon).", "HSE06 single point, 4 runs (162 atoms): 365 to 832 s each on 16 vCPUs (AMD EPYC, Intel Xeon)."]}